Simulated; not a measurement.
{"material": "Fm-3m Ag(111) on P6₃/mmc Nb₄AlC₃(0001)", "family": "joints between two conductors", "design": {"substrate": "Nb4AlC3", "film": "Ag", "fit": 1}, "method": "One abrupt interface between two stoichiometric slabs in vacuum, at 0 K, with the film strained to the substrate. Indices are on the axes of each space group's standard setting. Each crystal was relaxed beforehand in r²SCAN+rVV10 in VASP. The learned potential PET-MAD ranked its faces and endings, and with D3 chose the arrangement, and but for magnetic metals and some other magnets set the film's thinning and inner displacements and each slab's far face, which DFT holds as they are. r²SCAN+rVV10 in our DFT code (PAW, 480 eV, dipole correction) relaxed up to 6 Å on each side of the interface, and the same atoms of each slab alone, for up to three pairs of endings. The values are those of the pair with the highest work of separation less the cost of its two cuts, which is the potential's less what the bare slabs gain in DFT.", "check_against_measurements": {"summary": "The works were compared with published values for 30 pairs. The 6 pairs of solid elements, whose values rest on estimated surface energies, were 0.27 J/m² off (root mean square), but the 24 of a metal on a carbide, nitride or boride, mostly measured as liquid drops and then raised by 28% (the median by which the solid metals' calculated surface energies exceed their liquids' measured surface tensions), were 1.3 J/m² too high on average, and their differences hardly beat predicting none (1.15 against 1.26 J/m²). The work functions of 41 faces, nearly all of elements, were 0.31 eV off, and 0.11 eV too low on average. Works between other compounds, and the distance, are unchecked. About a fifth of the library was added after this comparison: most of its magnets, ordered alloys and semimetals, every crystal of over 24 atoms, and those with Pr, Nd or a noble gas.", "properties": {"work of separation": {"bar": "missed, with an error in a change of 1.18 J/m², against a bar of 0.45 and 1.44 for predicting no change", "least_change_taken_as_resolved": "1.45 J/m²"}, "contact potential": {"bar": "missed, with an error in a change of 0.41 eV, against a bar of 0.30 and 0.82 for predicting no change", "least_change_taken_as_resolved": "0.45 eV"}}}, "warnings": ["Nothing tests how far the two crystals would react in time, or whether this interface could be grown. Other faces, endings or oxygen contents can give very different values."], "substrate": {"formula": "Nb4AlC3", "space_group": "P6_3/mmc", "lattice_lengths_A": [3.135, 3.135, 24.262], "face": "(0001)", "cells_in_the_ending": 1, "outer_planes_before_relaxing": "Nb, C at 1.2 Å, Nb at 2.5 Å", "on_the_relaxed_bare_face": "each element's outermost atom lies at a depth of 0.0 Å for Nb, 1.1 Å for C and 9.8 Å for Al", "bare_work_function_eV": 4.6}, "film": {"formula": "Ag", "space_group": "Fm-3m", "lattice_lengths_A": [4.083, 4.083, 4.083], "face": "(111)", "cells_in_the_ending": 1, "outer_planes_before_relaxing": "Ag, Ag at 2.4 Å", "note": "The lattice lengths are the unstrained crystal's, and the bare levels the strained film's.", "bare_work_function_eV": 4.66}, "fit": "9 cells of Ag(111) on 7 of Nb₄AlC₃(0001), with [1-10] along [5-4-10], in 59.6 Å² and 101 atoms; the film is strained by −4.2% and −4.2% in the plane and +3.5% along its normal", "values": {"work_of_separation_J_per_m2": 3.11, "shortest_distance_across_A": 2.75, "contact_potential_eV": 0.06}, "standard_errors": {}, "definitions": {"work_of_separation_J_per_m2": "The energy to part the interface into two relaxed slabs, with the film still strained.", "shortest_distance_across_A": "The shortest distance between an atom of the substrate and one of the film.", "contact_potential_eV": "The film's work function less the substrate's, on the bare faces that join."}, "search": ["the learned potential PET-MAD, with D3's dispersion, relaxed 32 placings of 2 pairs of endings, and has a work of separation of 3.55 J/m² for this one", "Nb₄AlC₃ ends, before relaxing and in one cell of its face, in Nb, C at 1.2 Å, Nb at 2.5 Å"], "other_endings": ["in the same DFT with Nb₄AlC₃ ending in Al, Nb at 2.3 Å, which ranks 0.32 J/m² behind: contact potential +0.38 eV and work of separation 2.78 J/m², with a bare work function of 4.28 eV for Nb₄AlC₃ and Ag–Al nearest across (its joined cell's furthest atom, of Ag, moved 0.24 Å)"], "bonding": "shortest distance across 2.75 Å (Ag–Nb, the film's atom first); contacts within 1.17 times their covalent radii and 0.7 Å of both atoms' shortest: Ag–Nb 31.9 per nm² at 2.75–3.22 Å", "structure": {"cell_A": [[-1.568, 8.146, 0.0], [-6.271, -5.43, 0.0], [0.0, 0.0, 35.84]], "symbols": "Al Nb C Nb C Nb C Nb Al Nb C Nb C Nb C Nb Al Nb C Nb C Nb C Nb Al Nb C Nb C Nb C Nb Al Nb C Nb C Nb C Nb Al Nb C Nb C Nb C Nb Al Nb C Nb C Nb C Nb Ag Ag Ag Ag Ag Ag Ag Ag Ag Ag Ag Ag Ag Ag Ag Ag Ag Ag Ag Ag Ag Ag Ag Ag Ag Ag Ag Ag Ag Ag Ag Ag Ag Ag Ag Ag Ag Ag Ag Ag Ag Ag Ag Ag Ag", "substrate_atoms": 56, "positions_from_the_learned_potential_A": [[-3.13, -1.81, 6.86], [-4.71, -2.71, 9.06], [-4.7, -0.91, 10.24], [-3.14, -1.81, 11.54], [-4.7, -2.72, 12.87], [-4.69, -0.92, 14.21], [-3.14, -1.82, 15.55], [-4.72, -2.74, 16.68], [-4.7, 0.9, 6.86], [-6.27, 0.0, 9.06], [-6.27, 1.81, 10.24], [-4.71, 0.91, 11.54], [-6.27, -0.0, 12.88], [-6.29, 1.81, 14.21], [-4.71, 0.91, 15.48], [-6.25, 0.04, 16.67], [-1.56, 0.9, 6.86], [-3.14, 0.0, 9.06], [-3.14, 1.81, 10.24], [-1.57, 0.91, 11.54], [-3.14, 0.0, 12.88], [-3.12, 1.83, 14.21], [-1.59, 0.91, 15.53], [-3.18, 0.0, 16.67], [-3.13, 3.62, 6.86], [-4.71, 2.72, 9.06], [-4.7, 4.53, 10.24], [-3.14, 3.62, 11.54], [-4.71, 2.71, 12.88], [-4.7, 4.52, 14.21], [-3.13, 3.63, 15.55], [-4.69, 2.68, 16.67], [-6.27, 3.62, 6.86], [-0.0, 0.0, 9.06], [-6.27, -3.62, 10.24], [-6.27, 3.62, 11.54], [-0.01, 0.0, 12.87], [-6.27, -3.62, 14.21], [-6.26, 3.6, 15.53], [-0.02, 0.03, 16.68], [-6.27, -1.81, 6.86], [-1.57, 2.72, 9.06], [-1.57, 4.53, 10.24], [-6.27, -1.81, 11.54], [-1.56, 2.72, 12.87], [-1.57, 4.53, 14.22], [-6.26, -1.79, 15.53], [-1.53, 2.72, 16.68], [-1.56, 6.33, 6.86], [-3.14, 5.43, 9.06], [-1.57, -0.91, 10.24], [-1.57, 6.34, 11.54], [-3.14, 5.43, 12.88], [-1.57, -0.9, 14.21], [-1.58, 6.34, 15.56], [-3.14, 5.43, 16.7], [-4.69, 5.14, 28.98], [-5.22, 3.63, 26.53], [-3.65, 3.93, 24.1], [-4.72, 5.15, 21.72], [-5.26, 3.74, 19.21], [-3.65, -0.29, 28.98], [-4.17, -1.8, 26.53], [-2.6, -1.5, 24.1], [-3.64, -0.27, 21.64], [-4.13, -1.7, 19.21], [-4.17, 2.42, 28.98], [-4.69, 0.91, 26.53], [-3.13, 1.22, 24.1], [-4.19, 2.43, 21.65], [-4.69, 0.92, 19.15], [-2.6, 6.95, 28.98], [-3.12, 5.44, 26.53], [-1.56, 5.74, 24.1], [-2.59, 6.97, 21.72], [-3.12, 5.45, 19.46], [-1.56, 1.52, 28.98], [-2.08, 0.01, 26.53], [-0.51, 0.31, 24.1], [-1.56, 1.53, 21.63], [-1.97, 0.01, 19.2], [-2.08, 4.23, 28.98], [-2.6, 2.72, 26.53], [-1.04, 3.03, 24.1], [-2.08, 4.22, 21.72], [-2.71, 2.73, 19.21], [-6.78, 3.33, 28.98], [-7.31, 1.82, 26.53], [-5.74, 2.12, 24.1], [-6.79, 3.33, 21.63], [-7.24, 1.74, 19.21], [-5.74, -2.1, 28.98], [-6.26, -3.61, 26.53], [-4.69, -3.31, 24.1], [-5.73, -2.1, 21.63], [-6.26, -3.6, 19.16], [-6.26, 0.61, 28.98], [-6.78, -0.9, 26.53], [-5.22, -0.59, 24.1], [-6.25, 0.6, 21.64], [-6.85, -0.98, 19.21]], "relaxed_positions_A": [[-3.13, -1.81, 6.86], [-4.71, -2.71, 9.06], [-4.7, -0.91, 10.24], [-3.14, -1.81, 11.54], [-4.7, -2.72, 12.86], [-4.7, -0.91, 14.2], [-3.13, -1.82, 15.52], [-4.72, -2.74, 16.66], [-4.7, 0.9, 6.86], [-6.27, 0.0, 9.06], [-6.27, 1.81, 10.24], [-4.71, 0.91, 11.54], [-6.27, -0.0, 12.86], [-6.28, 1.81, 14.2], [-4.7, 0.9, 15.48], [-6.25, 0.02, 16.66], [-1.56, 0.9, 6.86], [-3.14, 0.0, 9.06], [-3.14, 1.81, 10.24], [-1.57, 0.91, 11.54], [-3.13, -0.0, 12.86], [-3.13, 1.82, 14.2], [-1.57, 0.91, 15.51], [-3.16, -0.0, 16.66], [-3.13, 3.62, 6.86], [-4.71, 2.72, 9.06], [-4.7, 4.53, 10.24], [-3.14, 3.62, 11.54], [-4.7, 2.72, 12.86], [-4.7, 4.53, 14.21], [-3.13, 3.62, 15.52], [-4.69, 2.68, 16.66], [-6.27, 3.62, 6.86], [-0.0, 0.0, 9.06], [-6.27, -3.62, 10.24], [-6.27, 3.62, 11.54], [-0.0, -0.0, 12.86], [-6.27, -3.62, 14.2], [-6.26, 3.61, 15.51], [-0.01, 0.02, 16.66], [-6.27, -1.81, 6.86], [-1.57, 2.72, 9.06], [-1.57, 4.53, 10.24], [-6.27, -1.81, 11.54], [-1.57, 2.72, 12.86], [-1.57, 4.53, 14.21], [-6.26, -1.8, 15.51], [-1.54, 2.71, 16.66], [-1.56, 6.33, 6.86], [-3.14, 5.43, 9.06], [-1.57, -0.91, 10.24], [-1.57, 6.34, 11.54], [-3.13, 5.43, 12.86], [-1.57, -0.9, 14.21], [-1.57, 6.34, 15.53], [-3.13, 5.42, 16.68], [-4.69, 5.1, 28.98], [-5.22, 3.59, 26.52], [-3.65, 3.9, 24.09], [-4.71, 5.13, 21.72], [-5.26, 3.74, 19.2], [-3.65, -0.33, 28.98], [-4.17, -1.84, 26.52], [-2.6, -1.53, 24.09], [-3.63, -0.29, 21.64], [-4.12, -1.69, 19.19], [-4.17, 2.39, 28.98], [-4.69, 0.88, 26.52], [-3.13, 1.18, 24.09], [-4.18, 2.4, 21.64], [-4.69, 0.92, 19.12], [-2.6, 6.91, 28.98], [-3.12, 5.4, 26.52], [-1.56, 5.71, 24.09], [-2.59, 6.95, 21.72], [-3.12, 5.45, 19.43], [-1.56, 1.48, 28.98], [-2.08, -0.03, 26.52], [-0.51, 0.28, 24.09], [-1.54, 1.51, 21.63], [-1.96, 0.03, 19.19], [-2.08, 4.2, 28.98], [-2.6, 2.69, 26.52], [-1.04, 2.99, 24.09], [-2.07, 4.2, 21.72], [-2.71, 2.72, 19.2], [-6.78, 3.29, 28.98], [-7.31, 1.78, 26.52], [-5.74, 2.09, 24.09], [-6.78, 3.3, 21.63], [-7.24, 1.73, 19.2], [-5.74, -2.14, 28.98], [-6.26, -3.65, 26.52], [-4.69, -3.34, 24.09], [-5.73, -2.12, 21.63], [-6.25, -3.61, 19.13], [-6.26, 0.58, 28.98], [-6.78, -0.93, 26.52], [-5.22, -0.63, 24.09], [-6.25, 0.57, 21.64], [-6.84, -1.0, 19.2]], "largest_force_eV_per_A": 0.071}, "run_times": ["structure search with the learned potential PET-MAD and D3 (101 atoms): 74 s on 16 vCPUs (Intel Xeon).", "r²SCAN+rVV10 relaxation of a slab in our DFT code, 5 runs (45 to 101 atoms): 29 to 270 s each on 16 vCPUs (AMD EPYC, Intel Xeon).", "r²SCAN+rVV10 single point of a slab in our DFT code, 5 runs (45 to 101 atoms): 69 to 1,104 s each on 16 vCPUs (AMD EPYC, Intel Xeon)."]}